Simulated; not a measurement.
{"formula": "La3NiPd", "space_group": "C2/m", "property": "electric field gradients and quadrupole couplings", "method": {"name": "r²SCAN", "program": "our DFT code", "known_error": "In our tests on 74 crystals, none a known magnet or with a U, 83 quadrupole couplings lay typically 10% from the measured ones, but small ones can be far off, and in four salts with nearly degenerate d orbitals Fe's Mössbauer splittings were mostly 1.6 to 3 times too large."}, "notes": ["The gradients are for atoms at rest. Vzz is the tensor's principal value of largest size. A coupling is the size of eQVzz/h, for the isotope's tabulated quadrupole moment Q (Stone, IAEA, INDC(NDS)-0833, 2021). A site's number counts its element's sites in the structure's order.", "The gradient at Pd is what is left of large parts that cancel. In our repeats of gradients over 0.3 × 10²¹ V/m² that passed our other checks, our DFT code's and VASP's sizes differed by over a quarter at 3 of 36 sites of Pd and 12 of 55 of Pt.", "The gradient at Ni is less sure than the known error says. In our repeats of gradients over 0.3 × 10²¹ V/m² that passed our other checks, our DFT code's and VASP's sizes differed by over a quarter at 17 of 48 sites of Ni and 12 of 44 of Ir, against 4% of all others.", "The gradients are those of the magnetic state, whose order, uneven filling of the orbitals or slight distortion can give a site a gradient or an asymmetry that the structure's symmetry forbids. Where it makes a site's atoms differ, the largest is given. An NQR line leaves out the hyperfine field of that order, which would split it."], "caution": "Some of these results are doubtful; see the notes after them.", "values": {"sites": {"La1": {"Vzz_1e21_V_per_m2": 7.7, "asymmetry": 0.02, "Vzz_axis": "at 45° to its shortest bond (to Pd)", "isotope": "139La", "quadrupole_coupling_size_MHz": 38.4, "highest_NQR_line_MHz": 8.22}, "La2": {"Vzz_1e21_V_per_m2": 4.21, "asymmetry": 0.62, "Vzz_axis": "at 62° to its shortest bond (to Ni)", "isotope": "139La", "quadrupole_coupling_size_MHz": 21.0, "highest_NQR_line_MHz": 4.31}, "La3": {"Vzz_1e21_V_per_m2": 2.6, "asymmetry": 0.46, "Vzz_axis": "at 62° to its shortest bond (to Ni)", "isotope": "139La", "quadrupole_coupling_size_MHz": 12.9, "highest_NQR_line_MHz": 2.71}, "Ni": {"Vzz_1e21_V_per_m2": -6.63, "asymmetry": 0.96, "isotope": "61Ni", "quadrupole_coupling_size_MHz": 26.0, "highest_NQR_line_MHz": 14.8}, "Pd": {"Vzz_1e21_V_per_m2": -10.1, "asymmetry": 0.28, "isotope": "105Pd", "quadrupole_coupling_size_MHz": 161, "highest_NQR_line_MHz": 47.5}}}, "structure": {"cell": {"a": 16.105, "b": 4.044, "c": 8.452, "beta": 96.77}, "sites": [["La", "4i", 0.0527, 0, 0.3188], ["La", "4i", 0.2308, 0, 0.6968], ["La", "4i", 0.3939, 0, 0.0411], ["Ni", "4i", 0.214, 0, 0.0688], ["Pd", "4i", 0.4061, 0, 0.4246]], "relaxed_in": "r²SCAN", "starting_structure": "a calculated one from the Alexandria database"}, "ground_state": {"method": "r²SCAN", "program": "our DFT code", "energy_above_hull_meV_per_atom": 29, "magnetic_order": "ferromagnetic", "kind_of_order_is_decided_in_this_method": false}, "notes_on_the_results": {"notes": ["At Ni and Pd, a coarser mesh of k-points may change the gradient by up to a quarter, or by 0.04 × 10²¹ V/m² where it is small.", "Where the asymmetry is near 1, Vzz's sign and axis say little.", "The remaining notes are on the crystal's structure and ground state.", "The magnetic order is undecided, since a rougher run with opposed spins, which are slight within the atomic spheres, ended near or below parallel spins and wasn't followed up. DFT often gives a metal weak moments that the real one lacks, so this one's may not be real."]}, "run_times": {"this_property": ["Our DFT code, r²SCAN single point with electric field gradients, 2 runs (10 atoms, spin-polarised): 2.2 min (768 k-points) and 5.1 min (1,536 k-points) on 16 vCPUs (AMD EPYC)."]}}